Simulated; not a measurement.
{"formula": "ZrTaVO6", "space_group": "P4_2nm", "property": "magnetic ground state among collinear orders", "method": {"name": "r²SCAN+U (U = 1 eV on V)", "program": "dft", "known_error": "On oxides and halides with a U in our tests, it told rightly whether a magnet has a net moment or is an antiferromagnet in 158 of 184, missed measured ordered moments by 0.3 μB on average, and gave an order to 10 of 11 that really have none. Its competing phases and elements may have used one too. Put on one zero, their energies agreed within 0.13 meV per atom in nine of ten, but about one magnetic run in fifty ended in another state."}, "notes": ["The moments are spins alone, and a site's is that within a sphere whose radius is about 0.4 of its atom's shortest bond.", "The values with spin–orbit coupling rest on a further run, with no atom moved and the spins started along c. All the others leave it out.", "In our tests on oxides, the gap in r²SCAN with a U missed measured ones by 0.5 eV on average, and was about as often too wide as too narrow."], "caution": "Some of these results are doubtful; see the notes after them.", "structure": {"cell": {"a": 4.743, "c": 9.355}, "sites": [["Zr", "2a", 0, 0, 0], ["Ta", "2a", 0, 0, 0.3367], ["V", "2a", 0, 0, 0.67], ["O", "4c", 0.1898, 0.1898, 0.4998], ["O", "4c", 0.1983, 0.1983, 0.1783], ["O", "4c", 0.2034, 0.2034, 0.8324]], "relaxed_in": "r²SCAN+U (U = 1 eV on V)", "starting_structure": "a calculated one from the Alexandria database"}, "values": {"magnetic_order": "antiferromagnetic", "kind_of_order_is_decided_in_this_method": false, "net_moment_μB_per_formula_unit": 0.0, "site_moments_μB": {"V": [1.55, -1.55]}, "with_spin_orbit": {"sizes_of_spin_moments_μB": {"V": 1.55}}, "without_it_on_the_same_k_points": {"sizes_of_spin_moments_μB": {"V": 1.55}}, "list_of_orders": [{"order": "the ground state's order (spins opposed in half of the V–V pairs at 4.74 Å and half at 5.76 Å)", "energy_meV_per_magnetic_atom": -0.4}, {"order": "parallel spins", "energy_meV_per_magnetic_atom": 0}, {"order": "spins opposed in all of the V–V pairs at 4.74 Å and half at 5.76 Å", "energy_meV_per_magnetic_atom": 0.1}, {"order": "spins opposed in none of the V–V pairs at 4.74 Å and half at 5.76 Å", "energy_meV_per_magnetic_atom": 0.2}]}, "ground_state": {"method": "r²SCAN+U", "program": "dft", "energy_above_hull_meV_per_atom": 35}, "notes_on_the_results": {"notes": ["By their coarse meshes of k-points, the list's energies can be several meV off.", "The lowest orders that were compared lie within 1 meV per magnetic atom of each other, so in this method the crystal would order only below about 10 K, if at all, unless other pairs of spins couple more strongly.", "The magnetic order is undecided, since the lowest states are too close to rank with confidence. One of them has a net moment of 2.0 μB per formula unit, and the values are for another. Spins are opposed in half of the V–V pairs at 4.74 Å and in half at 5.76 Å. The spins form (100) layers 2.4 Å apart, two up and two down.", "This is the lowest state found from eight collinear starts. The list's distances and energies, per V, are from rougher runs with fewer k-points, on the structure relaxed from parallel spins. With the full k-points, and relaxed only where that promised a gain, this state lies 0.4 meV per V below parallel spins. Relaxing this order promised next to no gain, so its structure is the one to which the parallel start relaxed. The gap depends on the order: in r²SCAN+U and on the same k-points, another state, with a net moment of 2.0 μB per formula unit, has a gap that is 0.09 eV narrower. The list leaves out further states, from +0.5 up.", "The electrons with a U may settle in several states, and this is the lowest that a search found in this cell."]}}